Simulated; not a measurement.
{"formula": "W5RhIr4", "space_group": "P4/mmm", "property": "electric field gradients and quadrupole couplings", "method": {"name": "r²SCAN", "program": "dft", "known_error": "These runs use's own PAW data, which differ from the ground state's."}, "notes": ["The gradients are for atoms at rest. Vzz is the tensor's principal value of largest size. A coupling is the size of eQVzz/h, for the isotope's tabulated quadrupole moment Q (Stone, IAEA, INDC(NDS)-0833, 2021). A site's number counts its element's sites in the structure's order.", "Spin–orbit coupling is left out, which can move the gradients at and beside W and Ir. In our tests it moved some heavy elements' by next to nothing, and Bi's in Bi₂Se₃ by over half.", "We haven't compared a gradient at W1, W2 and W3 with measurement, so the known error doesn't cover it."], "caution": "Some of these results are doubtful; see the notes after them.", "values": {"sites": {"W1": {"Vzz_1e21_V_per_m2": 6.01, "asymmetry": 0.0}, "W2": {"Vzz_1e21_V_per_m2": 6.34, "asymmetry": 0.0}, "W3": {"Vzz_1e21_V_per_m2": 6.07, "asymmetry": 0.0}, "Rh": {"Vzz_1e21_V_per_m2": -1.88, "asymmetry": 0.0}, "Ir1": {"Vzz_1e21_V_per_m2": -5.25, "asymmetry": 0.0, "Vzz_axis": "along c", "isotope": "191Ir", "quadrupole_coupling_size_MHz": 104, "highest_NQR_line_MHz": 51.8}, "Ir2": {"Vzz_1e21_V_per_m2": -5.16, "asymmetry": 0.0, "Vzz_axis": "along c", "isotope": "191Ir", "quadrupole_coupling_size_MHz": 102, "highest_NQR_line_MHz": 50.9}}}, "structure": {"cell": {"a": 2.757, "c": 19.524}, "sites": [["W", "1a", 0, 0, 0], ["W", "2g", 0, 0, 0.2003], ["W", "2g", 0, 0, 0.4004], ["Rh", "1d", 0.5, 0.5, 0.5], ["Ir", "2h", 0.5, 0.5, 0.1002], ["Ir", "2h", 0.5, 0.5, 0.3006]], "relaxed_in": "r²SCAN", "starting_structure": "a calculated one from the Alexandria database"}, "ground_state": {"method": "r²SCAN", "program": "dft", "energy_above_hull_meV_per_atom": 14, "magnetic_order": "none"}, "notes_on_the_results": {"notes": ["By Löwdin's projections in the DFT code, Ir1's d orbitals hold 7.87 electrons, and dxy + dx²−y² − (dxz + dyz)/2 − dz² is +0.03, with z along the axis of Vzz; Ir2's d orbitals hold 7.87 electrons, and dxy + dx²−y² − (dxz + dyz)/2 − dz² is +0.04, with z along the axis of Vzz. These counts move charge from anions to cations, so they compare only between sites with like neighbours, and to about 0.03 electron. A positive imbalance makes Vzz more positive, but uneven p orbitals, which aren't counted, often outweigh it.", "The gradient at Ir1 and Ir2 is less sure than the known error says.", "At W1, W2, W3 and Rh, a coarser mesh of k-points may change the gradient by up to a quarter, or by 0.04 × 10²¹ V/m² where it is small."]}, "run_times": {"this_property": ["r²SCAN single point with electric field gradients (10 atoms, 2,646 k-points): 2.0 min on 4 vCPUs (Intel Xeon).", "r²SCAN single point with electric field gradients on a coarser k-mesh as a check (10 atoms, 1,296 k-points): 34 s on 4 vCPUs (Intel Xeon).", "r²SCAN single point (10 atoms, 676 k-points): 19 s on 4 vCPUs (AMD EPYC).", "Together these used 11 vCPU-minutes."]}}